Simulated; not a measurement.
{"formula": "NaGaThCl6", "space_group": "P4_2nm", "property": "relaxed structure and formation energy", "method": {"name": "r²SCAN+rVV10", "program": "our DFT code"}, "notes": ["A learned potential took the relaxation's first steps, and DFT finished it. No distortion of lower symmetry was looked for, except any that an order of spins or orbitals brings, so the crystal may be unstable against one.", "The values with spin–orbit coupling rest on a further run, with no atom moved. All the others leave it out. In our tests on ThN and ThTe, the coupling raised the formation energy by 0.01 eV per atom in our DFT code, but by 0.06 and 0.03 in VASP.", "The hull is built from a list of measured and predicted phases of these elements, in the same method. Most of those were relaxed by a learned potential and then loosely by DFT, which in a few left the potential's cell as it was.", "In our tests the cohesive energies of Th to Cm missed by up to 1 eV per atom.", "A label such as Cl1 counts that element's sites, in the structure's order.", "The formation energy is relative to bcc Na, α-Ga, fcc Th and Cl₂ molecules.", "Our list of phases has no other structure of this formula, so none was compared.", "Thorium has no stable isotope, so this crystal is radioactive.", "The gap of a halide in r²SCAN+rVV10 is typically 25 to 35% too narrow, by our tests."], "values": {"formation_energy_eV_per_atom": -2.035, "energy_above_hull_meV_per_atom": 102, "cohesive_energy_eV_per_atom": 4.08, "band_gap_eV": 3.69, "gap_is_direct": false, "least_direct_gap_eV": 3.71, "density_g_per_cm3": 3.25, "volume_Å3_per_atom": 30.47, "magnetic_order": "none", "formation_energy_with_spin_orbit_eV_per_atom": -2.034, "band_gap_with_spin_orbit_eV": 3.59, "least_direct_gap_with_spin_orbit_eV": 3.61, "dimensions_of_bonding": 3, "is_polar": true, "nearest_neighbours_Å": {"Th–Cl": 2.69, "Na–Cl": 2.79, "Ga–Cl": 2.89}, "neighbours": {"Na": "6 Cl (2 at 2.79, 2 at 2.80 and 2 at 2.81 Å) [NaCl₆ octahedron, angles 77 to 97°]", "Ga": "6 Cl (2 at 2.89, 2 at 2.95 and 2 at 2.97 Å) [GaCl₆ octahedron, angles 77 to 100°]", "Th": "6 Cl (4 at 2.69 and 2 at 2.70 Å) [ThCl₆ octahedron, angles 81 to 96°]", "Cl1": "1 Th at 2.70 Å, 1 Na at 2.81 Å and 1 Ga at 2.89 Å", "Cl2": "1 Th at 2.69 Å, 1 Na at 2.79 Å and 1 Ga at 2.97 Å", "Cl3": "1 Th at 2.69 Å, 1 Na at 2.80 Å and 1 Ga at 2.95 Å"}, "lowest_mixture_of_other_formulas": [{"formula": "ThCl4", "space_group": "I4_1/a", "share_of_atoms": 0.556, "formation_energy_eV_per_atom": -2.589, "structure_is_from": "the Materials Project"}, {"formula": "NaGaCl3", "space_group": "P2_1/m", "share_of_atoms": 0.278, "formation_energy_eV_per_atom": -1.655, "structure_is_by_analogy": true}, {"formula": "NaCl", "space_group": "Fm-3m", "share_of_atoms": 0.111, "formation_energy_eV_per_atom": -2.147, "structure_is_from": "the Materials Project"}, {"formula": "Ga", "share_of_atoms": 0.056}], "energy_above_that_mixture_meV_per_atom": 102}, "structure": {"cell": {"a": 6.562, "c": 12.738}, "sites": [["Na", "2a", 0, 0, 0], ["Ga", "2a", 0, 0, 0.3319], ["Th", "2a", 0, 0, 0.6666], ["Cl", "4c", 0.1885, 0.1885, 0.8277], ["Cl", "4c", 0.2005, 0.2005, 0.5142], ["Cl", "4c", 0.2099, 0.2099, 0.1578]], "relaxed_in": "r²SCAN+rVV10", "before_relaxation": {"source": "a calculated one from the Alexandria database", "space_group": "P4_2nm", "cell": {"a": 6.733, "c": 12.955}, "sites": [["Na", "2a", 0, 0, 0], ["Ga", "2a", 0, 0, 0.3312], ["Th", "2a", 0, 0, 0.6656], ["Cl", "4c", 0.1858, 0.1858, 0.8233], ["Cl", "4c", 0.1957, 0.1957, 0.515], ["Cl", "4c", 0.2161, 0.2161, 0.158]]}}, "notes_on_the_results": {"notes": ["Through its 6 Cl, Na shares edges with 1 Ga and 1 Th, and corners with 4 Ga and 4 Th. Through its 6 Cl, Ga shares edges with 1 Na and 1 Th, and corners with 4 Na and 4 Th. Through its 6 Cl, Th shares edges with 1 Na and 1 Ga, and corners with 4 Na and 4 Ga.", "No moments survive from a start with parallel spins.", "The band gap is indirect, from a point near k = (0.5, 0.02, 0.5) to A. The least direct gap lies at a point near k = (0.5, 0.07, 0.5). Here k is in the reciprocal axes of the conventional cell."], "on_the_method": {"known_error": "On compounds with a large volume per atom in our tests, it missed measured formation enthalpies by 0.06 eV per atom and volumes by 1.7% on average. Its competing phases and elements may have used any of our builds. Put on one zero, their energies agreed within 0.13 meV per atom in nine of ten, but about one magnetic run in fifty ended in another state."}}, "run_times": {"relaxation_and_ground_state": ["The learned potential PET-MAD, first guess at the structure, which DFT may not use (18 atoms): 16 s on 4 vCPUs (Intel Xeon).", "Our DFT code, r²SCAN+rVV10 single point, 2 runs (18 atoms): 12 s (18 k-points) and 29 s (16 k-points, spin-polarised) on 4 vCPUs (Intel Xeon).", "Our DFT code, r²SCAN+rVV10 relaxation, 2 runs (18 atoms): 12 s (64 k-points, 2 steps) and 20 s (16 k-points, 7 steps) on 16 vCPUs (Intel Xeon).", "Our DFT code, r²SCAN+rVV10 single point with band energies, 2 runs (18 atoms, 16 k-points): 15 s (bands at 20 k-points) and 22 s (bands at 30 k-points) on 16 vCPUs (Intel Xeon).", "Our DFT code, r²SCAN+rVV10 single point with band energies (18 atoms, 16 k-points, bands at 7 k-points): 19 s on 4 vCPUs (Intel Xeon).", "Our DFT code, r²SCAN+rVV10+SOC single point with band energies (18 atoms, 18 k-points, bands at 13 k-points): 29 s on 16 vCPUs (AMD EPYC).", "Together these used 31 vCPU-minutes."]}}